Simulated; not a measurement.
{"formula": "NH4FePO4·H2O", "space_group": "Pc", "property": "lattice thermal conductivity", "of": {"temperature_K": 300}, "method": {"name": "the phonons' Boltzmann equation with three-phonon, four-phonon and isotope scattering but none by spins, and wave-like tunnelling between branches, on forces from r²SCAN+U+rVV10", "program": "The DFT code, phono3py 4.13 and FourPhonon 1.3, with our own scripts for the force constants", "known_error": "In our tests near 300 K, some in PBEsol, crystals that were too anharmonic for this method or had imaginary modes came out at 0.3 to 4 times the measured value."}, "notes": ["The crystal is taken as perfectly ordered, and any mixing of its elements on one kind of site, as in a solid solution, would usually lower the conductivity, and greatly if their masses differ widely.", "The forces are those of the antiferromagnetic state that was calculated, at 0 K. Heat that the spins carry is left out, and so is their scattering of phonons. That scattering would lower the lattice's part, above all where the spins are disordered. In our test at 300 K, MnF₂, MnO and MnTe, and NiO and Fe₂O₃ with a U, came out at 0.7 to 1.4 times their measured conductivities, but Cr₂O₃ at 3.4 times.", "An element's sites are numbered in the order in which the structure lists them.", "Wavevectors q are in the reciprocal axes of the conventional cell.", "The remaining notes are on the crystal's structure and ground state.", "In our tests on oxides, the gap in r²SCAN with a U missed measured ones by 0.5 eV on average, and was about as often too wide as too narrow.", "r²SCAN+U+rVV10 can choose the wrong magnetic order, or give one to a crystal that really has none.", "With a U, an order of the d orbitals can distort a crystal far more than it really does."], "caution": "Some of these results are doubtful; see the notes after them.", "values": {"conductivity_W_per_m_K": null}, "structure": {"cell": {"a": 4.783, "b": 8.753, "c": 7.186, "beta": 128.32}, "sites": [["N", "2a", 0, 0.0298, 0], ["H", "2a", 0.1129, 0.1113, 0.1294], ["H", "2a", 0.1993, 0.0323, 0.5151], ["H", "2a", 0.3421, 0.2915, 0.8522], ["H", "2a", 0.5227, 0.3069, 0.1232], ["H", "2a", 0.8352, 0.0808, 0.8338], ["H", "2a", 0.8423, 0.0421, 0.5157], ["Fe", "2a", 0.8782, 0.4777, 0.0147], ["P", "2a", 0.4434, 0.3018, 0.513], ["O", "2a", 0.1393, 0.3256, 0.5245], ["O", "2a", 0.3616, 0.3711, 0.2849], ["O", "2a", 0.5257, 0.1306, 0.5294], ["O", "2a", 0.5702, 0.2847, 0.0113], ["O", "2a", 0.7869, 0.3891, 0.7205]], "relaxed_in": "r²SCAN+U+rVV10 (U = 2.5 eV on Fe)", "starting_structure": "a calculated one from the Materials Project"}, "ground_state": {"method": "r²SCAN+U+rVV10", "program": "dft", "energy_above_hull_meV_per_atom": 0, "magnetic_order": "antiferromagnetic"}, "notes_on_the_results": {"notes": ["Those differ slightly, which adds to the error of any difference between the runs, and can by itself fail a check.", "The conductivity isn't settled, since the calculation gives its phonons a mean width of 37.3% of their frequencies, counting none as over 100%, which is too wide for the method, whose limit is 8%. That width may be the method's error, since the crystal has stiff bonds, with phonons up to 3569 cm⁻¹, and where such bonds swing, as in a molecular ion, this method can overstate four-phonon scattering. Without four-phonon scattering, whose calculated rates are unsure once they are so high, the mean width would be 7.9%. The fitted force constants give no imaginary phonon.", "Much of the heat would pass by tunnelling between modes, which this method overestimates in a crystal of weakly bound layers, chains or molecules. The solution itself came to 1.72 W/(m K), as a mean over directions. That and the figures below may be far off, and count as no values. In our tests, crystals that were too anharmonic mostly came out at 0.4 to 0.9 times their measured conductivities, but CuI at 4 times. The force constants were fitted to the forces in 70 randomly displaced supercells, with Born charges found by perturbation theory with PBEsol+U, on the crystal as relaxed in that, with a U of 3.5 eV on Fe.", "By direction, the solution came to 1.47 W/(m K) along a, 1.41 along b and 2.09 along c, and its principal values are 1.41, 1.45 and 2.31. The lowest lies along b. The lowest isn't settled, since much of it is tunnelling between modes, which this method overestimates across weakly bound layers or chains.", "The heat capacity is 2.48 MJ/(m³ K). In displacements as large as classical thermal motion's, the cubic forces are 16% of the harmonic ones. The strongest bonds set that figure, which says little of a loosely held atom. Over all the modes, most of which carry little heat, the phonons' widths are on average 37.3% of their frequencies, and would be 7.9% without four-phonon scattering. Four-phonon collisions make 57% of the scattering of those that carry the heat.", "Half of the heat is carried by phonons below 63 cm⁻¹, and nine tenths below 270, in a spectrum that reaches 3569 and whose widest gap runs from 1792 to 2990. Half is carried by free paths of over 1.3 nm, in modes that hold 1.1% of the heat capacity. Half is carried by phonons that are faster than 2.7 km/s, and half by those that live longer than 0.52 ps. These medians follow whichever modes still carry the heat, so more scattering can raise them.", "By frequency, in steps of 100 cm⁻¹ from zero, the shares of the heat are 69, 15, 8, 1, 1, 1 and 0%, with 5% above 700. By branch, counted from the lowest at each wavevector, the first 6 carry 20, 29, 18, 3, 2 and 2%, and the other 78 together 27%.", "These are the 8 modes with the largest shares of the heat on this mesh of 225 wavevectors, each with its number of equivalent wavevectors, its frequency, speed and lifetime, and their joint share: branch 2 at q = (0, 0, 1/5), ×2, 30 cm⁻¹, 2.9 km/s, 3.1 ps, 4.1%; branch 2 at q = (1/9, 1/5, −1/5), ×4, 35 cm⁻¹, 2.9 km/s, 1.8 ps, 3.7%; branch 1 at q = (1/9, 0, 0), ×2, 28 cm⁻¹, 3.0 km/s, 2.6 ps, 3.6%; branch 2 at q = (0, 1/5, 1/5), ×4, 37 cm⁻¹, 2.9 km/s, 1.6 ps, 3.2%; branch 3 at q = (0, 1/5, 0), ×2, 36 cm⁻¹, 4.4 km/s, 1.4 ps, 3.0%; branch 3 at q = (1/9, 1/5, −1/5), ×4, 64 cm⁻¹, 4.4 km/s, 0.62 ps, 3.0%; branch 2 at q = (1/9, 0, −1/5), ×2, 29 cm⁻¹, 3.3 km/s, 1.6 ps, 2.7%; branch 3 at q = (1/9, 0, 0), ×2, 53 cm⁻¹, 5.2 km/s, 0.60 ps, 2.5%. The modes nearest Γ also stand for the longer waves that the mesh misses, so their shares, and those of the lowest frequencies, depend on the mesh. The four-phonon rates are sampled at random, so the lifetime and share of a mode that is scattered mostly that way can be far off.", "It would be 31% higher without four-phonon scattering, the same with one isotope of each element, and the same by relaxation times, which treat every collision as resisting the flow. Tunnelling between modes gives 88% of it, or 1.5 W/(m K), which is left out of the shares of the heat above. In grains of 100 nm, whose walls scatter every phonon, it is 1.72 W/(m K), or 100% as much. That includes 1.5 W/(m K) of tunnelling, which was calculated again with the walls' scattering added to the modes' widths. Of the heat in those grains, tunnelling aside, half is carried below 64 cm⁻¹ and nine tenths below 275, and the lowest three branches carry 66%. Tunnelling isn't calculated again for the mean values without four-phonon scattering and with one isotope of each element, but is held at 1.5 W/(m K).", "By the fitted force constants, the lowest optical mode at Γ is 88 cm⁻¹, with 69% of its kinetic energy on O (26% on O3 and 19% on O2) and 21% on N; and the lowest mode of the waves that double the cell, at q = (0, 1/2, 0), is 21 cm⁻¹, with 49% of its kinetic energy on O (13% on O5 and 12% on O2), 32% on Fe and 16% on P. Under 40 cm⁻¹ the fit can be off by tens of cm⁻¹, and can hide a weak instability. A mode can be low because its atoms are heavy, so these shares needn't show which atom is held most loosely.", "At 300 K its phonons are strongly damped. Heat then also shifts their frequencies, which is left out, and can change the value by a third or more. The widths and the four-phonon share may be too high, and the conductivity too low, since the crystal has stiff bonds, with phonons up to 3569 cm⁻¹, and where such bonds swing, as in a molecular ion, this method can overstate four-phonon scattering. Hydrogen's zero-point motion is large, and its effect on the force constants is left out. In our test, r²SCAN gave LiH 1.5 times its measured conductivity, and NaH 3 times a pressed pellet's.", "A separate calculation of its harmonic spectrum, by frozen waves, found no imaginary mode at its own wavevectors.", "The remaining notes are on the crystal's structure and ground state.", "The crystal's relaxation began in space group Pmn2_1 with 28 atoms in the primitive cell, and didn't keep that symmetry.", "The lowest calculated mixture of competing phases rests on the fitted energy of Fe, with which that metal's compounds are usually off by 0.1 eV for each of its atoms, and seldom by over 0.3. Alloys and other metal-rich compounds of Fe are left out in r²SCAN+U+rVV10, and one of them might lower the mixture."]}, "run_times": {"this_property": ["Drawing of randomly displaced supercells: 13 s on 4 vCPUs (Intel Xeon).", "r²SCAN+U+rVV10 single point, 69 runs (spin-polarised): from 64 s (168 atoms, 4 k-points) to 13 min (280 atoms, 4 k-points) on 16 vCPUs, summing to 3.7 h.", "r²SCAN+U+rVV10 single point, with its SCF unconverged, 4 runs (spin-polarised): from 14 min (168 atoms, 4 k-points) to 30 min (280 atoms, 2 k-points) on 16 vCPUs (AMD EPYC), summing to 86 min.", "r²SCAN+U+rVV10 single point, 4 runs (spin-polarised): from 31 min (168 atoms, 4 k-points) to 97 min (280 atoms, 2 k-points) on 32 vCPUs (AMD EPYC), summing to 3.8 h.", "r²SCAN+U+rVV10 single point (168 atoms, 4 k-points, spin-polarised): 14 min on 16 vCPUs (AMD EPYC).", "PBEsol+U single point, 2 runs (56 atoms, 24 k-points, spin-polarised): 14 to 25 s each on 16 vCPUs (AMD EPYC).", "PBEsol+U search for the lowest filling of the orbitals (56 atoms, 6 k-points, spin-polarised, light settings): 81 s on 4 vCPUs (AMD EPYC).", "PBEsol+U relaxation, 2 runs (56 atoms, spin-polarised): 52 s (90 k-points, 2 steps) and 58 s (24 k-points, 11 steps) on 16 vCPUs (AMD EPYC).", "PBEsol+U single point with band energies, 2 runs (56 atoms, 90 k-points, spin-polarised): 42 s (bands at 10 k-points) and 94 s (bands at 69 k-points) on 16 vCPUs (AMD EPYC).", "PBEsol+U DFPT permittivity and Born charges with their ground state (56 atoms, 24 k-points, spin-polarised): 12 min on 16 vCPUs (AMD EPYC).", "phono3py and FourPhonon, phonon Boltzmann transport with three-phonon scattering and randomly sampled four-phonon processes, after a fit of force constants to given forces (28 atoms, 225 three-phonon q-points): 23 min on 32 vCPUs (AMD EPYC).", "Together these used 225 vCPU-hours."]}}